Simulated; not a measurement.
{"formula": "HfMnAl", "space_group": "Imma", "property": "magnetic ground state among collinear orders", "method": {"name": "r²SCAN", "program": "dft", "known_error": "On metals of V to Ni other than oxides and halides in our tests, it told rightly whether a magnet has a net moment or is an antiferromagnet in 82 of 96, made strong magnets' net moments 14% too large on average, and gave moments to 13 of 22 that have no magnetic order. Its competing phases and elements may have used any of our builds. Put on one zero, their energies agreed within 0.13 meV per atom in nine of ten, but about one magnetic run in fifty ended in another state."}, "notes": ["The moments are spins alone, and a site's is that within a sphere whose radius is about 0.4 of its atom's shortest bond.", "The values with spin–orbit coupling rest on a further run, with no atom moved and the spins started along c. All the others leave it out.", "Plain r²SCAN's moments in the antiferromagnetic metals that we tested were about right where the measured ones are large, but 1 to 2 μB too high where those are about 2 μB or less. Plain r²SCAN also gives moments, small or large, to many metals that have no magnetic order.", "r²SCAN's large moments on Mn made several metals' volumes over 5% too large in our tests."], "caution": "Some of these results are doubtful; see the notes after them.", "structure": {"cell": {"a": 5.163, "b": 5.265, "c": 7.364}, "sites": [["Hf", "4e", 0, 0.25, 0.6207], ["Mn", "4c", 0.25, 0.25, 0.25], ["Al", "4a", 0, 0, 0]], "relaxed_in": "r²SCAN", "starting_structure": "a calculated one from the Alexandria database"}, "values": {"magnetic_order": "antiferromagnetic", "kind_of_order_is_decided_in_this_method": true, "net_moment_μB_per_formula_unit": 0.0, "site_moments_μB": {"Mn": [3.25, -3.25]}, "with_spin_orbit": {"sizes_of_spin_moments_μB": {"Mn": 3.25}}, "without_it_on_the_same_k_points": {"sizes_of_spin_moments_μB": {"Mn": 3.25}}, "list_of_orders": [{"order": "parallel spins on Mn with Hf opposed", "energy_meV_per_magnetic_atom": 0}, {"order": "the ground state's order (spins opposed in all of the Mn–Mn pairs at 2.64 Å, half at 4.47 Å, half at 5.19 Å and all at 5.22 Å)", "energy_meV_per_magnetic_atom": 15.7}, {"order": "spins opposed in all of the Mn–Mn pairs at 2.64 Å, all at 4.47 Å, none at 5.19 Å and none at 5.22 Å", "energy_meV_per_magnetic_atom": 29}, {"order": "spins opposed in none of the Mn–Mn pairs at 2.64 Å, half at 4.47 Å, half at 5.19 Å and none at 5.22 Å", "energy_meV_per_magnetic_atom": 35}]}, "ground_state": {"method": "r²SCAN", "program": "dft", "energy_above_hull_meV_per_atom": 1}, "notes_on_the_results": {"notes": ["By their coarse meshes of k-points, the list's energies can be several meV off.", "Spins are opposed in all of the Mn–Mn pairs at 2.58 Å.", "This is the lowest state found from 11 collinear starts. The list's distances and energies, per Mn, are from rougher runs with fewer k-points, on the structure relaxed from parallel spins. With the two compared states relaxed and with the full k-points, this state lies 8.7 meV per Mn below the state whose large Mn spins are parallel. The list leaves out further states, from +41 up.", "In its magnetic order, a distortion strains the crystal by up to 0.5% and shifts atoms by up to 0.02 Å, which is averaged out in the structure that is given."]}}